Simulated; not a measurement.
{"formula": "Ti3Co4Sn", "space_group": "P4/mmm", "property": "electric field gradients and quadrupole couplings", "method": {"name": "r²SCAN", "program": "dft", "known_error": "In our tests on 74 crystals, none a known magnet or with a U, 83 quadrupole couplings lay typically 10% from the measured ones, but small ones can be far off, and in four salts with nearly degenerate d orbitals Fe's Mössbauer splittings were mostly 1.6 to 3 times too large."}, "notes": ["The gradients are for atoms at rest. Vzz is the tensor's principal value of largest size. A coupling is the size of eQVzz/h, for the isotope's tabulated quadrupole moment Q (Stone, IAEA, INDC(NDS)-0833, 2021). A site's number counts its element's sites in the structure's order.", "Spin–orbit coupling is left out, which can move the gradients at and beside Sn. In our tests it moved some heavy elements' by next to nothing, and Bi's in Bi₂Se₃ by over half.", "The gradients are those of the magnetic state, whose order, uneven filling of the orbitals or slight distortion can give a site a gradient or an asymmetry that the structure's symmetry forbids. Where it makes a site's atoms differ, the largest is given. An NQR line leaves out the hyperfine field of that order, which would split it.", "The remaining notes are on the crystal's structure and ground state.", "r²SCAN puts the magnetic metals Cr, Fe and Co too low in energy beside many of their compounds, so one that has been made can seem unstable, most of all where that element is among its competing phases.", "r²SCAN can give a metal moments that are too large, or that the real one lacks, and can choose the wrong order."], "caution": "Some of these results are doubtful; see the notes after them.", "values": {"sites": {"Ti1": {"Vzz_1e21_V_per_m2": -0.07, "asymmetry": 0.0, "isotope": "49Ti", "quadrupole_coupling_size_MHz": 0.393, "highest_NQR_line_MHz": 0.084}, "Ti2": {"Vzz_1e21_V_per_m2": -3.75, "asymmetry": 0.0, "isotope": "49Ti", "quadrupole_coupling_size_MHz": 22.4, "highest_NQR_line_MHz": 4.79}, "Ti3": {"Vzz_1e21_V_per_m2": 3.8, "asymmetry": 0.0, "isotope": "49Ti", "quadrupole_coupling_size_MHz": 22.7, "highest_NQR_line_MHz": 4.86}, "Co": {"Vzz_1e21_V_per_m2": 0.53, "asymmetry": 0.38, "Vzz_axis": "at right angles to c", "isotope": "59Co", "quadrupole_coupling_size_MHz": 5.39, "highest_NQR_line_MHz": 1.14}, "Sn": {"Vzz_1e21_V_per_m2": 2.09, "asymmetry": 0.0}}}, "structure": {"cell": {"a": 4.252, "c": 6.058}, "sites": [["Ti", "1a", 0, 0, 0], ["Ti", "1b", 0, 0, 0.5], ["Ti", "1c", 0.5, 0.5, 0], ["Co", "4i", 0, 0.5, 0.2357], ["Sn", "1d", 0.5, 0.5, 0.5]], "relaxed_in": "r²SCAN", "starting_structure": "a calculated one from the Alexandria database"}, "ground_state": {"method": "r²SCAN", "program": "dft", "energy_above_hull_meV_per_atom": 16, "magnetic_order": "ferromagnetic"}, "notes_on_the_results": {"notes": ["By Löwdin's projections, Co's d orbitals hold 7.84 electrons, and dxy + dx²−y² − (dxz + dyz)/2 − dz² is +0.04, with z along the axis of Vzz. These counts move charge from anions to cations, so they compare only between sites with like neighbours, and to about 0.03 electron. A positive imbalance makes Vzz more positive, but uneven p orbitals, which aren't counted, often outweigh it.", "At Ti1, Ti2, Ti3 and Sn, a coarser mesh of k-points may change the gradient by up to a quarter, or by 0.04 × 10²¹ V/m² where it is small."]}, "run_times": {"this_property": ["r²SCAN single point with electric field gradients, 2 runs (8 atoms, spin-polarised): 38 s (1,694 k-points) and 69 s (3,528 k-points) on 16 vCPUs (AMD EPYC).", "r²SCAN single point (8 atoms, 768 k-points, spin-polarised): 71 s on 4 vCPUs (AMD EPYC).", "Together these used 33 vCPU-minutes."]}}